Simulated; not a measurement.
{"formula": "RhAs3", "space_group": "Im-3", "property": "relaxed structure and ground state", "method": {"name": "OFR2", "program": "VASP 6.6.1", "in_general": "The crystal is relaxed with density functional theory in VASP, a plane-wave PAW code, using OFR2, a meta-GGA functional that takes the density's Laplacian in place of the orbitals' kinetic energy, with spin. DFT starts from a learned potential's guess (PET-MAD or PET-OMat) where that lies near the starting structure, and from the starting structure too where the guess goes far. A few collinear magnetic orders are tried wherever a moment survives, and the relaxation keeps the starting symmetry unless such an order lowers it. All this is at 0 K, for perfectly ordered crystals, without zero-point energy, spin–orbit coupling, a Hubbard U or long-range dispersion forces. VASP gives the energies, forces and stresses, and our own optimiser moves the atoms and the cell, with the stress corrected for the finite cutoff. In our tests 14 of 17 magnets with up to four atoms gave a result, for 4 to 38 core-hours each, and most larger ones hadn't after three hours on 16 CPUs. Its stress missed its energy's slope by enough to move the volumes of elemental H, Mn and Fe by 4 to 5%, and its forces on Zr were noisy by up to 0.08 eV/Å. Two elements that it doesn't take here converged in it to energies that seem too low by over 0.1 eV per atom, and a compound could do the same.", "caveats": ["In our tests this functional took one or more elements, which it isn't run on, to energies that seem too low by over 0.1 eV per atom. A compound could do the same."]}, "structure": {"cell": {"a": 8.467}, "sites": [["Rh", "8c", 0.25, 0.25, 0.25], ["As", "24g", 0, 0.1462, 0.3482]], "relaxed_in": "OFR2", "starting_structure": "a measured one from the Crystallography Open Database", "before_relaxation": {"space_group": "Im-3", "cell": {"a": 8.451}, "sites": [["Rh", "8c", 0.25, 0.25, 0.25], ["As", "24g", 0, 0.1459, 0.3483]]}}, "values": {"volume_Å3_per_atom": 18.97, "density_g_per_cm3": 7.17, "formation_energy_eV_per_atom": -0.486, "band_gap_eV": 0.0, "magnetic_order": "none"}, "measured": ["Measured at an unlisted temperature: a = 8.451 Å (Acta Chemica Scandinavica A 28, 99, 1974; COD 9015095). The relaxed volume is 0.6% larger. In the measured cell, the relaxed fractional coordinates put every atom within 0.01 Å of its measured place."], "notes_on_the_results": {"notes": ["Relaxed RhAs₃: space group Im-3, 16 atoms in the primitive cell, 18.97 Å³ per atom, 7.17 g/cm³", "Neighbours: Rh has 6 As at 2.44 Å [RhAs₆ octahedron, angles 84 to 96°]. As has 2 Rh at 2.44 Å and 2 As at 2.48 and 2.57 Å.", "Formation energy: −0.486 eV per atom, from fcc Rh (space group Fm-3m) and grey As (space group R-3m).", "Magnetism: no moments survive from a start with parallel spins.", "Band gap (OFR2): none, or under 0.05 eV, as the valence and conduction bands touch or nearly do. The density of states at the Fermi level, averaged over about 0.1 eV, is under 0.02 per eV per atom."]}, "run_times": {"this_calculation": ["VASP, OFR2 single point (16 atoms, 3×3×3 k-mesh, spin-polarised, light settings): 3.3 min on 4 vCPUs (AMD EPYC).", "VASP, OFR2 single point (16 atoms, 6×6×6 k-mesh): 3.3 min on 16 vCPUs (Intel Xeon).", "The learned potential PET-OMat, finite-difference Hessian to precondition DFT's relaxation (16 atoms): 12 s on 4 vCPUs (AMD EPYC).", "VASP, OFR2 relaxation (16 atoms, 4×4×4 k-mesh, 3 steps): 3.0 min on 16 vCPUs (Intel Xeon).", "VASP, OFR2 single point with band energies (16 atoms, 6×6×6 k-mesh, bands at 140 k-points): 15 min on 16 vCPUs (Intel Xeon).", "Together these used 5.8 vCPU-hours."]}}